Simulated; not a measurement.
{"formula": "Nb4VO12", "space_group": "P1", "property": "dielectric response", "method": {"name": "r²SCAN+U (U = 1 eV on V) finite displacements for the vibrations and the Born charges, by forces and Berry phases, and HSE06 perturbation theory for the electronic permittivity, at 0 K, in its magnetic order", "program": "dft", "known_error": "In our tests of this method on magnetic insulators in which HSE06 gave a value, most of them with a U, the electronic permittivity was typically 5% from the measured one (12 crystals, whose mean errors reached 10%), and the static one typically 7% (15, many measured at room temperature, whose mean errors reached 21%)."}, "notes": ["Perturbation theory here doesn't take r²SCAN with spin, so the electronic permittivity is HSE06's, on the same structure.", "The indices and the reflectance, at normal incidence, hold well below the gap and above the vibrations, and the polarisability is by Clausius and Mossotti's relation. A single permittivity is a mean over directions, and the single index and the reflectance follow from the mean electronic permittivity. The principal indices are listed lowest first, and the birefringence is their spread.", "Tensors have x along a and y in the plane of a and b, and a Born tensor is that of the atom at its site's listed position, with a row for each direction of the field. An element's sites are numbered in the structure's order.", "The listed frequencies are harmonic, at Γ and transverse, with each degenerate set given once. Stability away from Γ wasn't calculated.", "The static permittivity is for a cell that keeps its shape, so it leaves out any part from a piezoelectric strain.", "The remaining notes are on the crystal's structure and ground state.", "r²SCAN+U can choose the wrong magnetic order, or give one to a crystal that really has none.", "A U can give moments to a compound with one d electron that really has none, as it does the metal SrVO₃, and VO₂, whose ions really pair."], "caution": "The crystal's structure or ground state is in some doubt; see the notes after the results.", "structure": {"cell": {"a": 5.077, "b": 5.553, "c": 7.65, "alpha": 84.78, "beta": 89.57, "gamma": 89.77}, "sites": [["Nb", "1a", 0, 0, 0], ["Nb", "1a", 0.0281, 0.0197, 0.4678], ["Nb", "1a", 0.4912, 0.4861, -0.0023], ["Nb", "1a", 0.527, 0.4879, 0.4773], ["V", "1a", 0.5348, 0.8896, 0.6993], ["O", "1a", 0.1333, 0.0171, 0.2374], ["O", "1a", 0.199, 0.332, 0.9365], ["O", "1a", 0.2557, 0.7513, 0.5562], ["O", "1a", 0.3251, 0.8538, 0.9037], ["O", "1a", 0.3516, 0.195, 0.5736], ["O", "1a", 0.4026, 0.5247, 0.2507], ["O", "1a", 0.6138, 0.5598, 0.7466], ["O", "1a", 0.7076, 0.2201, 0.0409], ["O", "1a", 0.7238, 0.8267, 0.4611], ["O", "1a", 0.8135, 0.7272, 0.0452], ["O", "1a", 0.8427, 0.0223, 0.7367], ["O", "1a", 0.8497, 0.338, 0.4424]], "relaxed_in": "r²SCAN+U (U = 1 eV on V)", "starting_structure": "a calculated one from the Materials Project"}, "values": {"static_permittivity": 37.2, "electronic_permittivity": 4.96, "ionic_permittivity": 32.2, "refractive_index": 2.23, "principal_refractive_indices": [2.189, 2.231, 2.263], "birefringence": 0.075, "reflectance_below_the_gap": 0.145, "electronic_polarisability_Å3_per_formula_unit": 29.2, "static_permittivity_tensor": [[44.7, -9.2, 5.3], [-9.2, 30.9, -3.8], [5.3, -3.8, 35.8]], "electronic_permittivity_tensor": [[5.11, 0.03, -0.02], [0.03, 4.98, -0.01], [-0.02, -0.01, 4.79]], "born_charges_e": [{"site": "Nb1", "mean": 7.62, "tensor": [[8.34, 0.6, -0.45], [-0.46, 7.47, 0.91], [0.48, 1.19, 7.04]]}, {"site": "Nb2", "mean": 7.12, "tensor": [[8.25, -1.62, 0.66], [0.33, 6.7, -0.5], [-1.22, -0.82, 6.42]]}, {"site": "Nb3", "mean": 7.02, "tensor": [[6.77, -0.32, 1.49], [1.13, 6.87, -0.96], [-0.8, -0.18, 7.41]]}, {"site": "Nb4", "mean": 7.03, "tensor": [[6.29, 0.25, -1.0], [-1.03, 8.06, 0.68], [0.88, 0.01, 6.73]]}, {"site": "V", "mean": 4.58, "tensor": [[5.35, 0.97, -0.52], [0.26, 4.15, -0.21], [0.31, -0.36, 4.23]]}, {"site": "O1", "mean": -2.88, "tensor": [[-1.37, 0.01, 0.06], [-0.02, -1.02, -0.32], [-0.05, -0.64, -6.26]]}, {"site": "O2", "mean": -2.7, "tensor": [[-3.81, -2.47, -0.36], [-1.92, -3.05, -0.1], [-0.08, 0, -1.23]]}, {"site": "O3", "mean": -3.04, "tensor": [[-3.86, 1.94, -0.99], [1.41, -3.33, -0.14], [-1.12, 0.22, -1.95]]}, {"site": "O4", "mean": -2.91, "tensor": [[-3.76, 1.34, 1.44], [1.16, -2.13, -0.17], [1.76, -0.35, -2.84]]}, {"site": "O5", "mean": -2.76, "tensor": [[-2.91, -1.5, -0.16], [-1.29, -3.78, 0.83], [-0.14, 0.99, -1.59]]}, {"site": "O6", "mean": -2.7, "tensor": [[-1.1, 0.01, -0.33], [0.05, -1.08, -0.17], [-0.52, -0.34, -5.93]]}, {"site": "O7", "mean": -2.75, "tensor": [[-1.08, 0.08, -0.03], [-0.04, -2.93, 0.54], [0.23, 0.31, -4.25]]}, {"site": "O8", "mean": -2.9, "tensor": [[-3.61, 2.74, -0.18], [2.74, -3.94, 0.09], [-0.06, 0.01, -1.14]]}, {"site": "O9", "mean": -2.75, "tensor": [[-3.55, -1.69, 0.73], [-1.74, -3.16, -0.05], [0.74, 0.09, -1.54]]}, {"site": "O10", "mean": -2.6, "tensor": [[-2.9, -1.94, -0.06], [-2.2, -3.61, 0.17], [-0.12, 0, -1.29]]}, {"site": "O11", "mean": -2.6, "tensor": [[-3.41, -0.71, -0.55], [-1.0, -1.42, -0.5], [-0.34, -0.21, -2.96]]}, {"site": "O12", "mean": -2.77, "tensor": [[-3.64, 2.32, 0.24], [2.62, -3.8, -0.09], [0.05, 0.06, -0.86]]}], "infrared_active_frequencies_cm-1": [70, 92, 104, 140, 154, 160, 169, 181, 191, 198, 204, 216, 231, 241, 248, 260, 263, 273, 283, 300, 320, 337, 342, 350, 367, 375, 384, 403, 408, 417, 427, 436, 453, 468, 483, 508, 535, 554, 567, 615, 627, 641, 663, 703, 738, 851, 884, 955], "permittivity_that_each_adds": [0.63, 0.38, 1.4, 4.43, 3.08, 3.58, 0.85, 0.98, 1.06, 1.91, 0.68, 1.34, 0.73, 1.32, 0.63, 0.77, 0.08, 1.09, 0.41, 0.37, 0.09, 0.35, 0.09, 0.43, 0.48, 0.17, 0.16, 0.23, 0.08, 0.08, 0.08, 0.23, 0.1, 0.14, 0.23, 0.7, 0.57, 0.39, 0.49, 0.21, 0.04, 0.21, 0.37, 0.3, 0.13, 0.13, 0.02, 0.01], "other_optical_frequencies_cm-1": [], "highest_polar_longitudinal_frequency_cm-1": 976}, "ground_state": {"method": "r²SCAN+U", "program": "dft", "energy_above_hull_meV_per_atom": 49, "magnetic_order": "ferromagnetic", "kind_of_order_is_decided_in_this_method": false}, "notes_on_the_results": {"notes": ["Of the 32.2 that the ions add to the mean permittivity, 4.43 comes from the vibration at 140 cm⁻¹ (kinetic energy 50% O, 38% Nb and 12% V), 3.58 from that at 160 cm⁻¹ (64% O and 33% Nb) and 3.08 from that at 154 cm⁻¹ (45% Nb, 45% O and 10% V). The lowest vibration that adds 0.1 or more is at 70 cm⁻¹ (89% Nb and 11% O), and adds 0.63. The polar vibrations' mean frequency, weighted by what each adds and taken over inverse squares, is 172 cm⁻¹.", "The lowest optical vibration's kinetic energy is 89% Nb and 11% O, and the highest one's 96% O.", "For comparison, the crystal was relaxed again and calculated wholly in PBEsol, with a U of 2.4 eV on V. Its volume there is 0.5% smaller. Its gap on the k-mesh is then 1.52 eV. That gives a mean electronic permittivity of 6.10 and a static one of 39.7, with the lowest vibration at 67 cm⁻¹. That relaxation, and any run in PBEsol with phonons or Berry phases, count in this record's times, but not in its values.", "The remaining notes are on the crystal's structure and ground state.", "The magnetic order is undecided, since the lowest states are too close to rank with confidence.", "The gap depends on the order: in r²SCAN+U and on the same k-points, another state, with opposed spins and no net moment, has a gap that is 0.07 eV wider."]}, "run_times": {"this_property": ["r²SCAN+U finite-difference Γ-point phonons with their ground state (17 atoms, 72 k-points, spin-polarised): 36 s on one H100 GPU.", "r²SCAN+U single point with Berry-phase polarisation, 77 runs (17 atoms, 144 k-points, spin-polarised): 36 s to 6.7 min each on 4 vCPUs, summing to 2.5 h.", "r²SCAN+U single point with Berry-phase polarisation, 23 runs (17 atoms, 144 k-points, spin-polarised): 19 s to 2.1 min each on 16 vCPUs, summing to 13 min.", "r²SCAN+U single point with Berry-phase polarisation, 3 runs (17 atoms, 144 k-points, spin-polarised): 4 s each on one H100 GPU, summing to 13 s.", "HSE06 single point (17 atoms, 24 k-points, spin-polarised): 3.6 min on 16 vCPUs (Intel Xeon Platinum 8488C).", "HSE06 DFPT permittivity and Born charges with their ground state (17 atoms, 24 k-points, further k-points of its own for the field's response, spin-polarised): 4.3 min on 32 vCPUs (AMD EPYC).", "PBEsol+U single point, 3 runs (17 atoms, spin-polarised): from 11 s (24 k-points, light settings) to 25 s (48 k-points) on 4 vCPUs (Intel Xeon), summing to 51 s.", "PBEsol+U single point, 2 runs (17 atoms, spin-polarised): 14 s (48 k-points) and 29 s (192 k-points) on 16 vCPUs.", "PBEsol+U search for the lowest filling of the orbitals, 2 runs (17 atoms, 12 k-points, spin-polarised, light settings): 17 to 21 s each on 4 vCPUs (Intel Xeon).", "PBEsol+U relaxation (17 atoms, 48 k-points, spin-polarised, 8 steps): 62 s on 4 vCPUs (Intel Xeon Platinum 8488C).", "PBEsol+U single point with band energies (17 atoms, 192 k-points, bands at 135 k-points, spin-polarised): 5 s on one H100 GPU.", "PBEsol+U single point with band energies (17 atoms, 192 k-points, bands at 22 k-points, spin-polarised): 51 s on 4 vCPUs (AMD EPYC 9R45).", "PBEsol+U DFPT Γ-point phonons, permittivity and Born charges with their ground state (17 atoms, 72 k-points, further k-points of its own for the field's response, spin-polarised): 2.5 min on 16 vCPUs (AMD EPYC).", "Together these used 18 vCPU-hours and 54 s of an H100."]}}